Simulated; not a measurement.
{"formula": "ScPtCu2", "space_group": "I4/mmm", "property": "plasma frequency and Fermi velocity", "method": {"name": "r²SCAN", "program": "The DFT code and BoltzTraP2 26.3.1", "known_error": "In our tests on 28 metals, its plasma frequencies missed the measured ones by 13% in the median and were mostly too high, most of all in the magnets Fe and FeSn, at 1.7 and 2.6 times the measured."}, "notes": ["BoltzTraP2 interpolated the bands from 301 irreducible k-points. The sums over the Fermi surface are at 300 K, without spin–orbit coupling. The plasma frequency is Drude's, unscreened. All electrons are taken to have one mean free path λ, which isn't calculated. Correlations that make electrons heavier are left out."], "values": {"plasma_frequency_eV": 5.26, "rms_fermi_velocity_1e5_m_per_s": 6.11, "resistivity_times_mean_free_path_1e-16_ohm_m2": 12.0, "lowest_plasma_frequency_eV": 4.77, "highest_plasma_frequency_eV": 5.49, "resistivity_times_mean_free_path_along_best_axis_1e-16_ohm_m2": 11.0, "resistivity_times_mean_free_path_along_worst_axis_1e-16_ohm_m2": 14.7}, "structure": {"cell": {"a": 3.804, "c": 7.97}, "sites": [["Sc", "2a", 0, 0, 0], ["Pt", "2b", 0, 0, 0.5], ["Cu", "4d", 0, 0.5, 0.25]], "relaxed_in": "r²SCAN", "starting_structure": "a calculated one from the Alexandria database"}, "ground_state": {"method": "r²SCAN", "program": "dft", "energy_above_hull_meV_per_atom": 40, "magnetic_order": "none"}, "notes_on_the_results": {"notes": ["The plasma frequency is 5.49 eV in the ab plane and 4.77 along c, with a root mean square of 5.26. On their own k-mesh, these sums have 0.41 states per eV and atom at the Fermi level.", "The resistivity times λ is 11.0 × 10⁻¹⁶ Ω m² in the ab plane and 14.7 along c, with a harmonic mean of 12.0."]}, "run_times": {"this_property": ["r²SCAN single point with band energies, 3 runs (4 atoms, 800 k-points): from 9 s (bands at 114 k-points) to 19 s (bands at 320 k-points) on 4 vCPUs (Intel Xeon), summing to 41 s.", "BoltzTraP2, band interpolation and Boltzmann transport, 2 runs (4 atoms, 3 bands): 7 s (114 irreducible k-points) and 8 s (301 irreducible k-points) on 4 vCPUs (AMD EPYC).", "Together these used 3.7 vCPU-minutes."]}}